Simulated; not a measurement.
{"formula": "LiGaOS", "space_group": "Pmc2_1", "property": "relaxed structure and formation energy", "method": {"name": "r²SCAN", "program": "dft", "known_error": "On compounds other than oxides and halides in our tests, it missed measured formation enthalpies by 0.06 eV per atom and volumes by 1.6% on average. Its competing phases and elements may have used any of our builds. Put on one zero, their energies agreed within 0.13 meV per atom in nine of ten, but about one magnetic run in fifty ended in another state."}, "notes": ["A learned potential took the relaxation's first steps, and DFT finished it. No distortion of lower symmetry was looked for, except any that an order of spins or orbitals brings, so the crystal may be unstable against one.", "The hull is built from a list of measured and predicted phases of these elements, in the same method. Most of those were relaxed by a learned potential and then loosely by DFT, which in a few left the potential's cell as it was.", "Our list of phases has no other structure of this formula, so none was compared.", "The gap in r²SCAN is typically 20 to 30% too narrow, by our tests."], "values": {"formation_energy_eV_per_atom": -1.666, "energy_above_hull_meV_per_atom": 39, "cohesive_energy_eV_per_atom": 4.22, "band_gap_eV": 3.65, "gap_is_direct": false, "least_direct_gap_eV": 3.94, "density_g_per_cm3": 3.34, "volume_Å3_per_atom": 15.51, "magnetic_order": "none", "dimensions_of_bonding": 3, "is_polar": true, "nearest_neighbours_Å": {"Ga–O": 1.86, "Li–O": 2.07, "Ga–S": 2.25}, "neighbours": {"Li": "2 O at 2.07 Å (119° apart) and 3 S (1 at 2.49, 1 at 2.62 and 1 at 2.93 Å) [LiO₂S₃ trigonal bipyramid]", "Ga": "2 O at 1.86 and 1.87 Å (116° apart) and 2 S at 2.25 Å [GaO₂S₂ tetrahedron, angles 105 to 116°]", "O": "2 Ga at 1.86 and 1.87 Å (117° apart) and 2 Li at 2.07 Å", "S": "2 Ga at 2.25 Å (105° apart) and 3 Li (1 at 2.49, 1 at 2.62 and 1 at 2.93 Å)"}, "shortest_distances_of_other_pairs_Å": {"Li–Ga": 3.02, "Ga–Ga": 3.18, "Li–Li": 3.56}, "lowest_mixture_of_other_formulas": [{"formula": "LiGaO2", "space_group": "Pna2_1", "share_of_atoms": 0.5, "formation_energy_eV_per_atom": -2.217, "structure_is_from": "the Materials Project"}, {"formula": "LiGaS2", "space_group": "Pna2_1", "share_of_atoms": 0.5, "formation_energy_eV_per_atom": -1.193, "structure_is_from": "the Materials Project"}], "energy_above_that_mixture_meV_per_atom": 39}, "structure": {"cell": {"a": 3.562, "b": 6.445, "c": 5.403}, "sites": [["Li", "2a", 0, 0.22, 0], ["Ga", "2b", 0.5, 0.3704, 0.4149], ["O", "2b", 0.5, 0.372, 0.069], ["S", "2a", 0, 0.1844, 0.5408]], "relaxed_in": "r²SCAN", "before_relaxation": {"source": "a calculated one from the Open Quantum Materials Database", "space_group": "Pmc2_1", "cell": {"a": 3.558, "b": 6.393, "c": 5.416}, "sites": [["Li", "2a", 0, 0.2182, 0], ["Ga", "2b", 0.5, 0.3672, 0.4179], ["O", "2b", 0.5, 0.3689, 0.0692], ["S", "2a", 0, 0.1781, 0.5456]]}}, "notes_on_the_results": {"notes": ["Through its 2 O and 3 S, Li shares edges with 2 Li and 2 Ga, and corners with 4 Li (Li–O/S–Li 119 to 170°) and 6 Ga. Through its 2 O and 2 S, Ga shares edges with 2 Li, and corners with 6 Li and 4 Ga (Ga–O/S–Ga 105 to 117°).", "The formation energy is relative to bcc Li, α-Ga, O₂ molecules and orthorhombic S₈.", "No moments survive from a start with parallel spins.", "The band gap is indirect, from a point near k = (0.5, 0, 0.4) to Γ. The least direct gap lies at Γ. Here k is in the reciprocal axes of the conventional cell."]}, "run_times": {"relaxation_and_ground_state": ["The learned potential PET-MAD, first guess at the structure, which DFT may not use (8 atoms): 12 s on 4 vCPUs (Intel Xeon).", "r²SCAN single point, 2 runs (8 atoms): 13 s (90 k-points, spin-polarised) and 15 s (320 k-points) on 4 vCPUs (Intel Xeon).", "r²SCAN relaxation (8 atoms, 90 k-points, 6 steps): 13 s on 4 vCPUs (Intel Xeon).", "r²SCAN single point with band energies, 2 runs (8 atoms, 90 k-points): 9 s (bands at 20 k-points) and 14 s (bands at 115 k-points) on 4 vCPUs (Intel Xeon).", "Together these used 5.1 vCPU-minutes."]}}